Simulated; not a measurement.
{"formula": "CaLaMnNbO6", "space_group": "Pc", "property": "orbital make-up of the electronic states", "method": {"name": "r²SCAN+U (U = 1.7 eV on Mn), with Löwdin's projections of the states", "program": "our DFT code", "known_error": "In our tests on eleven compounds of Cr to Ni, VASP's U, which acts on other orbitals than our DFT code's, gave the d states 1 to 9 points more of the valence edge, in one made the lowest empty state another band's, and moved the d states' centre up by up to 0.4 eV and the anion's p down by up to 0.6 in the five where those were compared, while another choice of orbitals often changes a share by 10 to 60% of itself."}, "notes": ["Our DFT code projects the states on free atoms' orbitals, made orthogonal by Löwdin's method, and our own script averages over energy, so counts and shares are approximate.", "A shell's centre is the mean energy of the middle 80% of its filled states, over all its element's atoms, and its marks are the means around their 10% and 90% points. Its count includes its share of the bonds, so a formally empty shell has one too.", "What a shell has below the lowest energy that is counted, as in the 2s bands of N, O and F, is left out, so its count can be short.", "Energies are from the valence-band top, and states are counted down to −12 eV. A shell may have gaps between its marks, so its centre is a mean and needn't be a level. Weight in a distant band can pull a mark far out, and the centre too.", "The U lowers the filled states of the shell that it acts on and raises the empty ones, so these figures depend on its size.", "The shares of the highest filled and the lowest empty state are means over any states that are degenerate with them. Those within 0.3 eV can differ, since a flatter band nearby can outweigh that state.", "The rest of the states lies in shells that aren't named, such as most elements' outer s, or in no orbital, as between the atoms. Most metals' empty p shells aren't projected on, so their neighbours' counts and shares take in part of that weight.", "The empty d shell of Ca is projected on for the shares, and not for the counts.", "The d shells of Ca and La are wide enough to take in part of the neighbours' states, so their weight in the filled states can be too high.", "The f shell of La is empty in the free atom, so its count is mixed in from other states, and its weight in the filled states depends much on the projection.", "r²SCAN puts the empty f levels of La too low, so their share of the lowest empty states can be too high.", "The remaining notes are on the crystal's structure and ground state.", "In our tests on oxides of divalent Mn or Ni, the gap in r²SCAN with a U was mostly too narrow, by up to 1.8 eV.", "r²SCAN+U can choose the wrong magnetic order, or give one to a crystal that really has none."], "caution": "The crystal's structure or ground state is in some doubt; see the notes after the results.", "values": {"filled_shells": {"La 5d": {"electrons_per_atom": 1.2, "centre_eV": -3.78, "lower_mark_eV": -5.3, "upper_mark_eV": -2.0}, "La 4f": {"electrons_per_atom": 0.2, "centre_eV": -2.77, "lower_mark_eV": -4.7, "upper_mark_eV": -1.2}, "Mn 3d": {"electrons_per_atom": 5.2, "centre_eV": -2.4, "lower_mark_eV": -4.9, "upper_mark_eV": -0.4}, "Nb 4d": {"electrons_per_atom": 2.6, "centre_eV": -4.8, "lower_mark_eV": -5.5, "upper_mark_eV": -3.0}, "O 2p": {"electrons_per_atom": 5.0, "centre_eV": -3.28, "lower_mark_eV": -5.2, "upper_mark_eV": -1.5}}, "shares_within_0.3_eV_of_the_valence_band_top_percent": {"Mn 3d": 47, "O 2p": 43, "Nb 4d": 3, "La 5d": 1, "Ca 3d": 1, "La 4f": 1, "the rest": 5}, "shares_within_0.3_eV_of_the_conduction_band_bottom_percent": {"Nb 4d": 58, "O 2p": 18, "La 5d": 7, "La 4f": 5, "Mn 3d": 4, "Ca 3d": 2, "the rest": 6}, "shares_of_the_highest_filled_state_percent": {"O 2p": 45, "Mn 3d": 45, "Nb 4d": 3, "La 5d": 1, "Ca 3d": 1, "the rest": 4}, "shares_of_the_lowest_empty_state_percent": {"Nb 4d": 57, "O 2p": 16, "La 5d": 13, "Mn 3d": 5, "La 4f": 4, "Ca 3d": 1, "the rest": 4}}, "structure": {"cell": {"a": 6.045, "b": 6.23, "c": 9.45, "beta": 129.16}, "sites": [["Ca", "2a", 0, 0.1552, 0], ["La", "2a", 0.4985, 0.1495, 0.4985], ["Mn", "2a", 0.2357, 0.3102, 0.7517], ["Nb", "2a", 0.8103, 0.3007, 0.2485], ["O", "2a", 0.0195, 0.0548, 0.7564], ["O", "2a", 0.1034, 0.2274, 0.5031], ["O", "2a", 0.1359, 0.3812, 0.2483], ["O", "2a", 0.5413, 0.1103, 0.2378], ["O", "2a", 0.6109, 0.2273, 0.9927], ["O", "2a", 0.6988, 0.424, 0.7496]], "relaxed_in": "r²SCAN+U (U = 1.7 eV on Mn)", "starting_structure": "a calculated one from the Alexandria database"}, "ground_state": {"method": "r²SCAN+U", "program": "our DFT code", "energy_above_hull_meV_per_atom": 50, "magnetic_order": "antiferromagnetic"}, "notes_on_the_results": {"notes": ["The remaining notes are on the crystal's structure and ground state.", "The crystal lies 50 meV per atom above another structure of this formula, one from the Materials Project in space group Pc too but with its atoms arranged differently."]}, "run_times": {"this_property": ["Our DFT code, r²SCAN+U single point with density of states, 2 runs (40 atoms, 4×4×4 k-mesh, 8×8×8 k-mesh for the density of states, spin-polarised): 9.7 to 27 min each on 16 vCPUs.", "Of these, the runs added for the analysis of the shells (methods run: r²SCAN+U) used 2.6 vCPU-hours.", "Of these, the runs added for the analysis of the band edges (methods run: r²SCAN+U) used 7.3 vCPU-hours.", "A calculation may also rest on runs that weren't added for it."]}}